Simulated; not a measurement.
{"formula": "CuSbS2", "space_group": "Pnma", "property": "point defect", "of": {"defect": "Sn on Sb's site"}, "method": {"name": "r²SCAN+rVV10 supercell at one k-point, searched from several starting structures in PBEsol, corrected for its size, and set against HSE06's band edges", "program": "VASP 6.6.1, with our DFT code for the band edges and the permittivity, and pydefect 0.10.1 for the correction", "known_error": "Twenty donors' levels were 0.15 eV from measured ones on average, but the seven deeper than 0.1 eV were 0.4 off and the worst 1.4; formation energies were 0.5 eV off for Schottky and Frenkel pairs, nearly all in halides, and a like calculation of neutral oxygen vacancies was 0.8 eV off."}, "notes": ["Charges from +1 to −1 were calculated, in a supercell of 64 atoms whose images lie 9.7 Å apart. There, at one mean-value k-point, away from Γ, VASP relaxed six defect structures with PBEsol, and then, with r²SCAN+rVV10, the best at each charge that the defect held. A relaxation stops, often at its first step in the second functional, once it is predicted to gain under 4 meV more in the first or 8 meV in the second, and that gain is counted. One that runs out of steps may have up to 50 meV left. The size correction (after Kumagai and Oba) uses a static permittivity of 15 to 38 by axis.", "The remaining notes are on the crystal's structure and ground state.", "r²SCAN+rVV10 puts Cu's and Ag's filled d levels too high, so such a compound's gap is typically 0.6 to 1.1 eV too narrow, and can close."], "caution": "Some of these results are doubtful; see the notes after them.", "structure": {"cell": {"a": 6.045, "b": 3.772, "c": 14.41}, "sites": [["Cu", "4c", 0.2458, 0.25, 0.1736], ["Sb", "4c", 0.2738, 0.25, 0.9364], ["S", "4c", 0.1216, 0.25, 0.3224], ["S", "4c", 0.378, 0.25, 0.5986]], "relaxed_in": "r²SCAN+rVV10", "starting_structure": "a measured one from the Crystallography Open Database"}, "values": {"host_band_gap_eV": 1.62, "stable_charges": [0, -1], "transition_levels": [{"charges": "0/-1", "above_valence_band_eV": 0.02, "below_conduction_band_eV": 1.59, "kind": "probably a shallow acceptor"}], "formation_energy_with_fermi_level_at_valence_band_top_eV": {"0": 1.01, "-1": 1.04}, "formation_energy_with_fermi_level_in_mid_gap_eV": 0.23, "growth_for_these_energies": {"favours_the_defect": "most", "chemical_potentials_from_elements_at_0_K_eV": {"Sn": -0.61, "Sb": 0.0}, "in_equilibrium_with": ["elemental Sb", "solid Sb₂S₃ from the Materials Project", "solid Cu₃SnS₄ from Alexandria"]}, "unpaired_electrons": {"0": 1, "-1": 0}}, "ground_state": {"method": "r²SCAN+rVV10", "program": "our DFT code", "energy_above_hull_meV_per_atom": 2, "magnetic_order": "none"}, "notes_on_the_results": {"notes": ["Aligned by the mean electrostatic potential, HSE06's valence-band top lies 0.56 eV below r²SCAN+rVV10's, and its conduction-band bottom 0.08 eV above r²SCAN+rVV10's, whose gap is 0.98 eV with the supercell's settings. These values leave out spin–orbit coupling, which hardly changes the ground state's gap. Unless it is said below, a deep level stays put while those edges move, so its depth changes by that edge's shift.", "At a charge of 0 the hole has a wide orbital made of the band's own states, so that hole's energy is counted from the valence-band top, and moves with it from r²SCAN to HSE06.", "At a charge of −1, it has 5 S at 2.56 to 3.12 Å, where Sb had 5 S at 2.44 to 3.14 Å. At a charge of 0, with one unpaired electron, it has 3 S at 2.53 to 2.67 Å, where Sb had 3 S at 2.44 to 2.58 Å.", "These energies put the crystal 2 meV per atom above its competing phases of other formulas, which is within the functional's error, so it is taken as level with them, which narrows the chemical potentials' range or fixes them.", "With the Fermi level at the valence-band top, the formation energy is 1.10 eV at a charge of +1. By these runs that charge is never stable, and in a larger cell the defect may not keep it.", "With the Fermi level less than 0.58 eV below the conduction-band bottom its energy is below zero, so it would form until it had pushed the Fermi level back.", "The level (0/−1) is probably shallow, since nearly all of its depth is the correction for the cell's size. Only the nearest neighbours are listed, so longer bonds may be left out.", "The remaining notes are on the crystal's structure and ground state.", "Learned potentials relaxed some other structures of this formula and put them higher, and DFT didn't calculate them, so one may still be lower."]}, "run_times": {"this_property": ["Our DFT code, r²SCAN single point, 2 runs (16 atoms): 13 s (30 k-points) and 25 s (120 k-points) on 4 vCPUs (Intel Xeon).", "Our DFT code, r²SCAN single point with band energies (16 atoms, 30 k-points, bands at 56 k-points): 8 s on 16 vCPUs (AMD EPYC).", "Our DFT code, r²SCAN single point with band energies, 5 runs (16 atoms): from 12 s (30 k-points, bands at 15 k-points) to 23 s (30 k-points, bands at 29 k-points) on 4 vCPUs, summing to 89 s.", "Our DFT code, HSE06 single point with band energies (16 atoms, 64 k-points, bands at 4 k-points): 4.4 min on 16 vCPUs (AMD EPYC).", "Our DFT code, r²SCAN DFPT Γ-point phonons, permittivity and Born charges with their ground state (16 atoms, 80 k-points, further k-points of its own for the field's response): 1.9 min on 16 vCPUs (AMD EPYC).", "pydefect, finite-size charge corrections, 6 runs: 2 to 3 s each on 4 vCPUs (AMD EPYC), summing to 14 s.", "Its runs, timed or not, include those on the perfect crystal, and any on an element, but not those behind its hull of competing phases."]}}